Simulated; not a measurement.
{"material": "amorphous Si₇₈B₁₃Al₉ oxynitride with 71% N", "nominal_atomic_percent": {"Al": 3.76, "B": 5.43, "N": 41.35, "O": 16.89, "Si": 32.57}, "how_its_cells_were_made": "The learned potential PET-MAD-S 1.6 cooled 6 melts of about 99 atoms (starting temperature 3800 to 4200 K) at 100 to 120 K/ps, with its pressure corrected to DFT's, to 45% of their starting temperature, and then to 300 K in a few ps. VASP, in r²SCAN+rVV10 without spin, then relaxed each glass's atoms and volume at 0 K. Springs kept the hot anions from pairing. So fast a quench leaves more disorder than a real glass has, and the composition may really crystallise or unmix.", "caution": "Some of these results are doubtful; see the notes after them.", "cell": "Number 2 of 6. One cell's values scatter about the glass's.", "atoms_in_the_cell": {"Al": 4, "B": 6, "N": 42, "O": 18, "Si": 33}, "structure": {"method": "A learned potential's quench, last relaxed in r²SCAN+rVV10 by our DFT code.", "cubic_cell_side_angstrom": 10.573, "positions_angstrom": {"Al": [[7.48, 3.81, 10.29], [8.88, 6.7, 6.13], [2.18, 4.64, 2.16], [10.26, 2.51, 6.42]], "B": [[8.55, 9.34, 3.81], [10.15, 7.8, 8.19], [6.92, 3.63, 2.19], [7.1, 7.37, 4.47], [3.58, 1.91, 1.78], [4.95, 4.62, 8.46]], "N": [[7.11, 3.52, 5.96], [1.97, 1.96, 9.24], [0.38, 4.15, 6.14], [3.38, 8.21, 7.62], [7.58, 2.48, 8.91], [5.07, 3.34, 7.63], [4.56, 4.61, 5.24], [9.2, 1.99, 5.05], [6.05, 4.24, 0.91], [4.03, 5.82, 1.4], [6.1, 10.19, 2.03], [9.25, 6.65, 1.72], [8.49, 8.93, 1.15], [3.83, 1.04, 2.92], [2.16, 9.73, 9.86], [0.95, 4.53, 8.88], [3.63, 1.81, 5.67], [4.49, 7.95, 9.83], [7.92, 10.14, 9.12], [9.04, 8.18, 7.35], [0.58, 4.79, 1.24], [6.52, 4.73, 3.23], [3.86, 4.26, 9.54], [7.36, 8.45, 3.7], [9.83, 8.65, 3.81], [6.62, 4.78, 8.78], [7.13, 6.35, 5.32], [3.78, 8.76, 1.89], [3.32, 3.31, 1.63], [7.71, 7.27, 9.53], [9.97, 1.47, 7.91], [9.05, 5.24, 10.09], [8.43, 3.72, 1.61], [9.06, 5.47, 7.48], [10.32, 7.91, 9.65], [10.37, 0.07, 10.3], [3.85, 1.0, 0.65], [10.18, 2.7, 10.42], [8.45, 0.11, 3.41], [4.04, 9.61, 4.66], [6.08, 7.27, 1.56], [1.97, 5.08, 3.9]], "O": [[4.69, 5.87, 7.81], [2.53, 6.41, 5.98], [1.17, 8.89, 6.08], [0.58, 0.22, 4.37], [10.31, 1.83, 2.48], [0.72, 6.96, 7.63], [0.61, 8.68, 1.4], [7.47, 0.93, 6.82], [9.87, 4.63, 3.63], [6.62, 2.29, 2.4], [8.27, 1.11, 0.86], [6.21, 8.21, 7.67], [4.14, 0.04, 8.78], [1.85, 8.34, 3.68], [2.69, 3.79, 7.16], [6.44, 1.15, 4.55], [10.36, 6.49, 5.23], [4.08, 6.95, 3.95]], "Si": [[9.05, 7.01, 0.0], [4.29, 4.24, 0.58], [6.29, 4.74, 4.97], [6.88, 0.83, 3.0], [5.76, 5.64, 1.99], [2.45, 3.61, 8.74], [8.71, 10.31, 0.08], [9.83, 8.19, 2.16], [4.01, 3.25, 6.32], [0.17, 5.18, 7.49], [4.38, 10.39, 1.82], [7.55, 1.9, 5.5], [3.9, 0.67, 4.59], [4.45, 7.5, 0.9], [4.84, 7.4, 8.17], [0.26, 1.51, 9.39], [0.67, 9.19, 10.42], [0.44, 5.09, 4.71], [3.03, 0.75, 9.78], [6.93, 8.67, 2.0], [3.49, 8.47, 3.62], [3.48, 9.13, 9.03], [9.65, 4.99, 2.08], [2.04, 7.7, 6.76], [7.66, 8.57, 8.39], [0.75, 9.16, 4.52], [9.85, 1.05, 3.83], [6.71, 3.38, 7.71], [9.35, 2.29, 1.25], [10.57, 4.36, 10.27], [8.26, 1.08, 8.23], [3.33, 5.71, 4.74], [8.01, 5.74, 8.76]]}}, "density": {"method": "The volume that VASP's r²SCAN+rVV10 gave after the learned potential's quench.", "known_error": "It was 4% from the measured density (root mean square) in 45 oxide glasses and dense films.", "g_per_cm3": 2.78}, "thermal_conductivity": {"method": "Calculated by the harmonic theory of Allen and Feldman, in r²SCAN+rVV10 without spin, by our plane-wave PAW DFT code. That relaxed the cell's atoms again at its volume, to 0.003 eV/Å, and found its force constants by perturbation theory, at 500 eV and Γ. They were interpolated to 4×4×4 wavevectors, with the long-ranged forces of the Born charges. A mode's diffusivity sums its couplings to the others by the heat flux, and we gave that sum's delta function a Gaussian's standard deviation of 1.8 meV, which is four spacings of the lower half of the modes. The modes have Bose–Einstein statistics, and the structure is frozen at every temperature. Anharmonicity, the long free paths of sound waves, any electrons' heat and a film's interfaces are left out.", "known_error": "It usually reads low, and it failed its check on films. For about 55 bulk oxide glasses at room temperature, it gave a median 0.8 of the measured value, and 0.65 to 1.1 for eight in ten. About a quarter of those were measured as diffusivities, which we multiplied by our own heat capacities. For 19 oxide and nitride films the median was 0.8 too, but that range was 0.5 to 1.6, and it predicted the changes between one laboratory's films no better than assuming none. In–Zn and In–Ga–Zn oxides read 0.45 to 0.75, and no oxide of Hf or Zr could be checked. Other temperatures are nearly unchecked, and the cold values can be much lower still, as Si₃N₄'s was at 100 K.", "cautions": ["Some of these results are doubtful; see the notes after them."], "at_300_k_w_per_m_k": 1.2, "along_x_y_and_z_at_300_k_w_per_m_k": [1.02, 1.36, 1.23], "by_temperature_w_per_m_k": {"100 K": 0.45, "150 K": 0.72, "200 K": 0.927, "250 K": 1.08, "300 K": 1.2, "400 K": 1.37, "500 K": 1.47, "600 K": 1.53}, "notes_on_the_results": {"cautions": ["In this cell, halving or doubling the Gaussian changes the value at 100 K by 12%."]}}, "dielectric_response": {"method": "Perturbation theory in r²SCAN+rVV10 by our DFT code, on a shifted 2×2×2 mesh, with the ions' part from the harmonic modes at Γ. One soft mode can dominate that part in a cell.", "known_error": "These weren't themselves checked against measurements. In 356 oxide cells both constants were a median 2% above those of a method in VASP, whose static constant erred by about 25% against measured oxides. That one was 1.6 to 1.8 times too high for five of nine films with much La or Zr, and only 0.4 to 0.6 of the four highest measured constants, those of Nb₂O₅, SrTa₂O₆, LaLuO₃ and a bismuth borate.", "electronic_dielectric_constant": 3.47, "static_dielectric_constant": 7.14, "mean_born_charges_e": {"Al": 2.73, "B": 2.13, "N": -2.28, "O": -1.91, "Si": 3.22}}, "notes_on_the_results": {"caution": ["In this cell, as last relaxed in r²SCAN+rVV10 by our DFT code, boron has only two neighbours within 2 Å at 1 of 6 sites. The learned potential's fast quench often leaves such atoms, which a real glass needn't have. In r²SCAN+rVV10, cells with them typically have a harmonic mode at 1,800 to 2,100 cm⁻¹, which cells without them lack."]}, "run_times": ["r²SCAN+rVV10 relaxation, perturbation theory with a field and Allen–Feldman sums in our DFT code (103 atoms): 357 s on 16 vCPUs (AMD EPYC)."]}